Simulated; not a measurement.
{"formula": "Cu2MgSiSe2S2", "space_group": "Fmm2", "property": "point defect", "of": {"defect": "Al on Mg's site"}, "method": {"name": "r²SCAN supercell at one k-point, searched from several starting structures in PBEsol, corrected for its size, and set against HSE06's band edges", "program": "VASP 6.6.1, with our DFT code for the band edges and the permittivity, and pydefect 0.10.1 for the correction"}, "notes": ["Charges from +1 to −1 were calculated, in a supercell of 48 atoms whose images lie 10.2 Å apart. There, at one mean-value k-point, away from Γ, VASP relaxed eleven defect structures with PBEsol, and then, with r²SCAN, the best at each charge that the defect held. A relaxation stops, often at its first step in the second functional, once it is predicted to gain under 4 meV more in the first or 8 meV in the second, and that gain is counted. One that runs out of steps may have up to 50 meV left. The size correction (after Kumagai and Oba) uses a static permittivity of 8.5 to 8.9 by axis.", "The remaining notes are on the crystal's structure and ground state.", "r²SCAN puts Cu's and Ag's filled d levels too high, so such a compound's gap is typically 0.6 to 1.1 eV too narrow, and can close."], "caution": "Some of these results are doubtful; see the notes after them.", "values": {"host_band_gap_eV": 2.41, "stable_charges": [1, 0], "further_charges_may_be_stable": true, "transition_levels": [{"charges": "+1/0", "above_valence_band_eV": null, "below_conduction_band_eV": null}], "formation_energy_with_fermi_level_at_valence_band_top_eV": {"+1": -0.16, "0": null, "-1": 4.2}, "formation_energy_with_fermi_level_in_mid_gap_eV": 1.05, "growth_for_these_energies": {"favours_the_defect": "most", "chemical_potentials_from_elements_at_0_K_eV": {"Al": -1.8, "Mg": -2.36}, "in_equilibrium_with": ["the phases into which the crystal would decompose, in its place", "elemental Cu", "solid Mg₂SiS₄ from the Materials Project", "solid Cu₄Si from our own calculations", "solid CuAlS₂ from the Materials Project"]}, "unpaired_electrons": {"+1": 0, "0": 1}}, "structure": {"cell": {"a": 7.811, "b": 7.832, "c": 10.548}, "sites": [["Cu", "8b", 0.25, 0.25, 0], ["Mg", "4a", 0, 0, 0.2234], ["Si", "4a", 0, 0, 0.7328], ["Se", "8c", 0, 0.2318, 0.864], ["S", "8d", 0.2214, 0, 0.6101]], "relaxed_in": "r²SCAN", "starting_structure": "a calculated one from the Open Quantum Materials Database"}, "ground_state": {"method": "r²SCAN", "program": "our DFT code", "energy_above_hull_meV_per_atom": 25, "magnetic_order": "none"}, "notes_on_the_results": {"notes": ["Aligned by the mean electrostatic potential, HSE06's valence-band top lies 0.67 eV below r²SCAN's, and its conduction-band bottom 0.07 eV above r²SCAN's, whose gap is 1.67 eV with the supercell's settings. Unless it is said below, a deep level stays put while those edges move, so its depth changes by that edge's shift.", "It isn't known whether the defect can turn negative.", "At a charge of +1, it has 2 S at 2.35 Å and 2 Se at 2.44 Å, where Mg had 2 S at 2.48 Å and 2 Se at 2.57 Å. At a charge of 0 the defect has the localised electron. 28% of its orbital is on one Si, with 26% in all on two S and 14% in all on two Se nearby. The Si's 2 bonds to S, of 2.15 to 2.25 Å, lengthen by between 0.06 and 0.27 Å, and its 2 bonds to Se, of 2.27 Å, lengthen by 0.06 Å.", "At a charge of −1 it or the atoms near it can rearrange, but the best such structure that was found misses being stable by 0.02 eV where it comes nearest: it has 2 S at 2.54 Å, 2 Se at 2.60 to 3.09 Å and 2 Cu at 2.68 to 2.71 Å, where Mg had 2 S at 2.48 Å and 2 Se at 2.57 Å, and lies 0.9 Å off the site.", "These energies put the crystal 25 meV per atom above its competing phases of other formulas, which is within the functional's error, so it is taken as level with them, which narrows the chemical potentials' range or fixes them.", "The following capture's numbers are only for information, and aren't settled, since the energy of one of its two charges isn't. At a charge of 0 the defect can capture a hole from the valence-band top, which frees 1.93 eV. The atoms then move, by 3.7 amu^½ Å in mass-weighted distance, and give 0.65 eV to phonons, so the emission peaks at 1.28 eV. Of that relaxation, 0.05 eV is the correction for the cell's size, mostly for the ions' polarisation beyond it. The motion and its forces are only those within the cell. By the forces that set off that motion, the phonons' mean energy is 31 meV, and so the Huang–Rhys factor is 21. That makes the band 0.33 eV wide at half its height in the cold, and 0.46 eV at 300 K. The two states' parabolas cross 0.63 eV up, which is the classical barrier to capture without light. Any error in HSE06's gap passes into these energies.", "At a charge of 0 the electron is loosely trapped. In our tests such ones came out up to 1.1 eV deeper than in HSE06, so that charge's energy and levels aren't settled.", "These numbers aren't settled, and are only for information. With the Fermi level at the valence-band top, the formation energy came out at 1.78 eV at a charge of 0. A localised carrier's energy is from an orbital of the distorted cell without it, and moves with its band edge from r²SCAN to HSE06. Counted from the valence-band top, the runs put the level (+1/0) at 1.93 eV.", "With the Fermi level less than 0.16 eV above the valence-band top its energy is below zero, so it would form until it had pushed the Fermi level back.", "Only the nearest neighbours are listed, so longer bonds may be left out. HSE06 often makes so wide a gap too narrow, by a few tenths of an eV or, in the widest, by over 2 eV, so levels may lie further from one edge or both than is given, and one just inside the true gap may be missed. The edges' error also passes into the formation energies of charged states, and of those with a shallow or localised carrier."], "on_the_method": {"known_error": "Twenty donors' levels were 0.15 eV from measured ones on average, but the seven deeper than 0.1 eV were 0.4 off and the worst 1.4; formation energies were 0.5 eV off for Schottky and Frenkel pairs, nearly all in halides, and a like calculation of neutral oxygen vacancies was 0.8 eV off."}}, "run_times": {"this_property": ["Our DFT code, r²SCAN single point (8 atoms, 4×4×4 k-mesh): 8 s on 4 vCPUs (AMD EPYC).", "Our DFT code, HSE06 single point with band energies (8 atoms, 4×4×4 k-mesh, bands at 3 k-points): 46 s on 16 vCPUs (AMD EPYC).", "Our DFT code, r²SCAN single point with band energies (8 atoms, 128 k-points, bands at 4 k-points): 9 s on 4 vCPUs (AMD EPYC).", "Our DFT code, r²SCAN DFPT Γ-point phonons, permittivity and Born charges with their ground state (8 atoms, 96 k-points, further k-points of its own for the field's response): 42 s on 16 vCPUs (AMD EPYC).", "pydefect, finite-size charge corrections, 13 runs: 2 to 3 s each on 4 vCPUs (AMD EPYC), summing to 35 s.", "Its runs, timed or not, include those on the perfect crystal, and any on an element, but not those behind its hull of competing phases."]}}